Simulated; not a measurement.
{"formula": "HgCdO2", "space_group": "R-3m", "property": "band gap under pressure", "method": {"name": "r²SCAN, from cells of slightly less and more volume with the shape and atoms relaxed, at 0 K", "program": "dft", "known_error": "In our tests of r²SCAN on nine mostly stiff crystals without moments, the gap's dE/d ln V was on average 1.0 eV from the measured one and its dE/dP 7 meV per GPa, though a soft crystal's error per GPa can be many times that."}, "notes": ["The slopes leave out spin–orbit coupling, which can change them.", "The remaining notes are on the crystal's structure and ground state.", "The gap of an oxide of Zn, Cd, In or tetravalent Sn in r²SCAN is often half the real one."], "caution": "Some of these results are doubtful; see the notes after them.", "structure": {"cell": {"a": 3.49, "c": 18.682}, "sites": [["Hg", "3a", 0, 0, 0], ["Cd", "3b", 0, 0, 0.5], ["O", "6c", 0, 0, 0.1057]], "relaxed_in": "r²SCAN", "starting_structure": "a calculated one from the Materials Project"}, "values": {"gap_slope_with_pressure_meV_per_GPa": null, "gap_slope_with_log_volume_eV": null, "least_direct_gap_slope_with_log_volume_eV": -0.01, "hydrostatic_bulk_modulus_GPa": 80.9}, "ground_state": {"method": "r²SCAN", "program": "dft", "energy_above_hull_meV_per_atom": 0, "band_gap_eV": 0.91, "band_gap_with_spin_orbit_eV": 0.95, "magnetic_order": "none"}, "notes_on_the_results": {"notes": ["With 2% less and more volume (steps of 0.02 in ln V), and the shape and atoms relaxed, the pressure changes by +1.69 and −1.55 GPa, which is a bulk modulus of 80.9 GPa. Each 1% of volume changes a by 0.50% and c by 0.00%.", "The r²SCAN gap changes by +6 meV when squeezed and by −14 meV when stretched. Those make no single slope, as the top of the valence bands moves to another k-point when squeezed. The squeezed side alone gives a dE/d ln V of −0.28 eV and the stretched side −0.69, and neither counts as a result.", "The least direct gap changes by 0 meV when squeezed and by 0 meV when stretched, so its dE/d ln V is −0.01 eV and its dE/dP is 0.1 meV per GPa.", "Its elastic constants didn't settle whether the structure is mechanically stable, and these results are for it with its symmetry kept.", "A slope of under 1 eV in the volume is within the method's error, so even its sign is unsure."]}, "run_times": {"this_property": ["r²SCAN relaxation in a fixed cell, 5 runs (4 atoms, 578 k-points): from 8 s (1 step) to 11 s (3 steps) on 4 vCPUs (AMD EPYC), summing to 47 s.", "r²SCAN single point with band energies, 3 runs (4 atoms, 432 k-points): from 6 s (bands at 36 k-points) to 7 s (bands at 56 k-points) on 4 vCPUs (AMD EPYC), summing to 20 s.", "Together these used 4.5 vCPU-minutes."]}}